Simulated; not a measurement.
{"formula": "Gd3Pt", "space_group": "Pnma", "property": "electric field gradients and quadrupole couplings", "method": {"name": "r²SCAN", "program": "dft", "known_error": "These runs use the DFT code's usual PAW data, as the ground state did."}, "notes": ["The gradients are for atoms at rest. Vzz is the tensor's principal value of largest size. A coupling is the size of eQVzz/h, for the isotope's tabulated quadrupole moment Q (Stone, IAEA, INDC(NDS)-0833, 2021). A site's number counts its element's sites in the structure's order.", "Spin–orbit coupling is left out, which can move the gradients at and beside Gd and Pt. In our tests it moved some heavy elements' by next to nothing, and Bi's in Bi₂Se₃ by over half.", "The gradient at Gd1 and Gd2 is less sure than the known error says: in our tests on three metals, Gd's was 0.4 to 1.6 times the measured one.", "We haven't compared a gradient at Pt with measurement, so the known error doesn't cover it.", "The gradients are those of the magnetic state, whose order, uneven filling of the orbitals or slight distortion can give a site a gradient or an asymmetry that the structure's symmetry forbids. Where it makes a site's atoms differ, the largest is given. An NQR line leaves out the hyperfine field of that order, which would split it.", "The remaining notes are on the crystal's structure and ground state.", "r²SCAN can choose the wrong magnetic order in a metal."], "caution": "Some of these results are doubtful; see the notes after them.", "structure": {"cell": {"a": 7.165, "b": 10.003, "c": 6.454}, "sites": [["Gd", "4c", 0.0397, 0.25, 0.157], ["Gd", "8d", 0.1798, 0.0642, 0.6665], ["Pt", "4c", 0.3828, 0.25, 0.927]], "relaxed_in": "r²SCAN", "starting_structure": "a calculated one from the Materials Project"}, "values": {"sites": {"Gd1": {"Vzz_1e21_V_per_m2": -12.1, "asymmetry": 0.02, "isotope": "155Gd", "quadrupole_coupling_size_MHz": 372, "highest_NQR_line_MHz": 186}, "Gd2": {"Vzz_1e21_V_per_m2": 9.3, "asymmetry": 0.3, "isotope": "155Gd", "quadrupole_coupling_size_MHz": 286, "highest_NQR_line_MHz": 145}, "Pt": {"Vzz_1e21_V_per_m2": 29.7, "asymmetry": 0.42, "Vzz_axis": "at 44° to its shortest bond (to Gd)"}}}, "ground_state": {"method": "r²SCAN", "program": "dft", "energy_above_hull_meV_per_atom": 19, "magnetic_order": "ferromagnetic", "kind_of_order_is_decided_in_this_method": false}, "notes_on_the_results": {"notes": ["By Löwdin's projections in the DFT code, Pt's d orbitals hold 8.95 electrons, and dxy + dx²−y² − (dxz + dyz)/2 − dz² is +0.02, with z along the axis of Vzz. These counts move charge from anions to cations, so they compare only between sites with like neighbours, and to about 0.03 electron. A positive imbalance makes Vzz more positive, but uneven p orbitals, which aren't counted, often outweigh it.", "The gradient at Pt is what is left of large parts that cancel.", "At Gd1 and Gd2, a coarser mesh of k-points may change the gradient by up to a quarter, or by 0.04 × 10²¹ V/m² where it is small.", "The remaining notes are on the crystal's structure and ground state.", "The magnetic order is undecided, since the lowest states are too close to rank with confidence."]}, "run_times": {"this_property": ["r²SCAN single point with electric field gradients (16 atoms, 420 k-points, spin-polarised): 4.3 min on 16 vCPUs (Intel Xeon).", "r²SCAN single point with electric field gradients on a coarser k-mesh as a check (16 atoms, 200 k-points, spin-polarised): 2.8 min on 16 vCPUs (Intel Xeon).", "r²SCAN single point (16 atoms, 200 k-points, spin-polarised): 2.1 min on 16 vCPUs (AMD EPYC).", "Together these used 2.5 vCPU-hours."]}}